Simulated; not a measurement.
{"formula": "Na2MnFe2(PO4)3", "space_group": "C2/c", "property": "effective masses", "method": {"name": "r²SCAN+U without spin–orbit coupling or phonons, as the bare bands' conductivity masses, averaged over each edge's carriers at 300 K", "program": "The DFT code and BoltzTraP2 26.3.1"}, "notes": ["A carrier's mass is the harmonic mean over directions.", "The distance to the next band is the least at one k-point, among the states within 0.1 eV of the edge.", "The masses are averaged over magnetic domains.", "The moments are held in their order, which a real crystal may have lost at 300 K. Another order, even of nearly the same energy, can halve or double a heavy mass.", "Values are capped at 50 mₑ. A heavier mass is only rough, and the interpolation's noise can make it far too light.", "These masses can depend strongly on the U, and with the same U two codes differed by a quarter in one of our tests. Real carriers in such a crystal may hop as small polarons, which are left out.", "The remaining notes are on the crystal's structure and ground state.", "In our tests on oxides, the gap in r²SCAN with a U missed measured ones by 0.5 eV on average, and was about as often too wide as too narrow.", "r²SCAN+U can choose the wrong magnetic order, or give one to a crystal that really has none."], "caution": "Some of these results are doubtful; see the notes after them.", "values": {"electron_mass_mₑ": 13, "electron_masses_by_direction_mₑ": {"along b": 5.6, "along c": 20, "normal to the bc plane": "over 50"}, "electron_density_of_states_mass_mₑ": 14, "effective_density_of_conduction_states_at_300_K_per_cm3": 1.3e+21, "distance_to_the_next_conduction_band_of_its_spin_eV": 0.01, "hole_mass_mₑ": 11, "hole_masses_by_direction_mₑ": {"along b": 4.8, "along c": 17, "normal to the bc plane": "over 50"}, "hole_density_of_states_mass_mₑ": 12, "effective_density_of_valence_states_at_300_K_per_cm3": 1e+21, "distance_to_the_next_valence_band_of_its_spin_eV": 0.01}, "structure": {"cell": {"a": 11.897, "b": 12.506, "c": 6.535, "beta": 114.01}, "sites": [["Na", "4a", 0, 0, 0], ["Na", "4e", 0, 0.4817, 0.25], ["Mn", "4e", 0, 0.7698, 0.25], ["Fe", "8f", 0.221, 0.3374, 0.627], ["P", "4e", 0, 0.2123, 0.25], ["P", "8f", 0.2347, 0.3936, 0.1191], ["O", "8f", 0.0432, 0.2841, 0.4615], ["O", "8f", 0.1011, 0.1373, 0.2478], ["O", "8f", 0.1285, 0.096, 0.8299], ["O", "8f", 0.1636, 0.3359, 0.8921], ["O", "8f", 0.1706, 0.4978, 0.6059], ["O", "8f", 0.2223, 0.326, 0.3085]], "relaxed_in": "r²SCAN+U (U = 1.7 eV on Mn and 2.5 eV on Fe)", "starting_structure": "a calculated one from the Materials Cloud three-dimensional crystals database, as copied in the data set Massive Atomic Diversity"}, "ground_state": {"method": "r²SCAN+U", "program": "dft", "energy_above_hull_meV_per_atom": 0, "magnetic_order": "antiferromagnetic"}, "notes_on_the_results": {"notes": ["Electrons: 5.61 mₑ along b, 20.4 along c and over 6200 normal to the bc plane, with a harmonic mean of 13.2. Their density-of-states mass, with all bands and valleys, is 13.6 mₑ. At the edge's own wavevector, the next band of its spin lies 0.11 eV higher. Among the states within 0.1 eV of the edge, that vertical distance falls to about 0.01 eV.", "Holes: 4.81 mₑ along b, 16.6 along c and 3700 normal to the bc plane, with a harmonic mean of 11.2. Their density-of-states mass, with all bands and valleys, is 11.7 mₑ. At the edge's own wavevector, the next band of its spin lies 0.13 eV lower. Among the states within 0.1 eV of the edge, that vertical distance falls to about 0.01 eV.", "The gap of these bands, 0.52 eV, is well under HSE06's, 1.10, but HSE06 can overstate the gaps of such compounds, so either may be the nearer.", "The real crystal may be a metal, without these band edges.", "The magnetic cell is twice as large as the crystal's primitive cell. That folds the bands, so the next band can be the same one, brought from another wavevector.", "The interpolation failed our checks on a uniform k-mesh of 75 points, so these masses are from one of 192, with any finer points near the band edges."], "on_the_method": {"known_error": "We have no test on magnets or on bands as narrow as its electrons' and holes', whose masses depend strongly on the functional and the U, and whose real carriers often hop as small polarons."}}, "run_times": {"this_property": ["r²SCAN+U single point with band energies, 18 runs (80 atoms, 48 k-points, spin-polarised): from 1.8 min (bands at 1 k-point) to 14 min (bands at 160 k-points) on 16 vCPUs, summing to 2.2 h.", "BoltzTraP2, band interpolation and Boltzmann transport, 2 runs (80 atoms, 8 bands): 3 s (177 irreducible k-points) and 15 s (1,198 irreducible k-points) on 4 vCPUs (Intel Xeon).", "Together these used 36 vCPU-hours."]}}